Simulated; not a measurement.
{"formula": "Cu2InGaSe4", "space_group": "I-42m", "property": "Seebeck coefficient against doping and temperature", "of": {"carriers": "holes"}, "method": {"name": "Boltzmann equation at a constant relaxation time, on r²SCAN's bands with spin–orbit coupling", "program": "The DFT code and BoltzTraP2 26.3.1", "known_error": "In our tests on six undoped semimetals at 300 K, it had the wrong sign in four, and missed the measured coefficients by 9 to 177 μV/K. In later tests with the DFT code on ScAs and WSi₂, whose bands overlap by over 1 eV, it had the right signs, and missed their small coefficients by up to 7 μV/K. In our tests on 18 doped crystals with gaps under 1 eV in r²SCAN, it missed 76 measured coefficients by 24 μV/K in the median, and nine in ten by under 100."}, "notes": ["BoltzTraP2 interpolated the bands from 140 k-points that symmetry leaves distinct, and misses further points near the edges by about 3 meV.", "The undoped values hang on the gap, and the coefficient above all on the assumption that electrons and holes have the same relaxation time.", "Each mass is that of one parabolic band with as many holes and the same conductivity or Seebeck coefficient. Those are of the holes alone, and count the undoped crystal's own among them.", "The values without an axis are for grains of all orientations side by side.", "While one sign of carrier conducts, the coefficient depends on how the relaxation time changes with energy, and not on its length. The second set of values has scattering in proportion to the density of states, which in doped crystals missed measurements by more, nearly always falling short, and sometimes had the wrong sign.", "Doping only moves the Fermi level in the static crystal's bands, which is crude at 10²¹ per cm³. Phonon drag and polarons are left out, and whether the crystal can be so doped or so heated isn't calculated.", "The remaining notes are on the crystal's structure and ground state.", "r²SCAN puts Cu's and Ag's filled d levels too high, so such a compound's gap is typically 0.6 to 1.1 eV too narrow, and can close."], "caution": "Some of these results are doubtful; see the notes after them.", "values": {"net_doping_per_cm3": [1e+18, 1e+19, 1e+20, 1e+21], "seebeck_coefficient_microvolt_per_K": {"300 K": [32, 311, 165, 65], "600 K": [-70, 118, 260, 118], "900 K": [-68, -7, 267, 158]}, "seebeck_coefficient_with_scattering_by_density_of_states_microvolt_per_K": {"300 K": [-176, -222, 63, 33], "600 K": [-65, -114, -164, 46], "900 K": [-46, -62, -140, -9]}, "seebeck_coefficient_by_axis_microvolt_per_K": {"a": {"300 K": [39, 308, 162, 66], "600 K": [-65, 124, 259, 122], "900 K": [-64, -1, 272, 164]}, "c": {"300 K": [13, 317, 173, 62], "600 K": [-79, 105, 260, 110], "900 K": [-76, -21, 255, 146]}}, "conductivity_over_relaxation_time_1e18_per_ohm_m_s": {"300 K": [0.11, 0.36, 3.4, 31], "600 K": [0.87, 0.72, 3.3, 30], "900 K": [2.2, 1.9, 3.4, 28]}, "conductivity_over_relaxation_time_by_axis_1e18_per_ohm_m_s": {"a": {"300 K": [0.12, 0.39, 3.6, 32], "600 K": [0.89, 0.75, 3.5, 32], "900 K": [2.2, 1.9, 3.6, 30]}, "c": {"300 K": [0.099, 0.31, 3.0, 29], "600 K": [0.83, 0.67, 3.0, 27], "900 K": [2.1, 1.8, 3.0, 24]}}, "undoped_seebeck_coefficient_microvolt_per_K": {"300 K": -131, "600 K": -84, "900 K": -73}, "undoped_seebeck_coefficient_with_scattering_by_density_of_states_microvolt_per_K": {"300 K": -108, "600 K": -59, "900 K": -45}, "undoped_seebeck_coefficient_by_axis_microvolt_per_K": {"a": {"300 K": -128, "600 K": -80, "900 K": -70}, "c": {"300 K": -138, "600 K": -92, "900 K": -80}}, "undoped_conductivity_over_relaxation_time_1e18_per_ohm_m_s": {"300 K": 0.18, "600 K": 0.94, "900 K": 2.2}, "undoped_conductivity_over_relaxation_time_by_axis_1e18_per_ohm_m_s": {"a": {"300 K": 0.19, "600 K": 0.95, "900 K": 2.2}, "c": {"300 K": 0.17, "600 K": 0.9, "900 K": 2.1}}, "undoped_carriers_of_each_sign_per_cm3": {"300 K": 3.3e+17, "600 K": 2.9e+18, "900 K": 9.6e+18}, "fermi_level_below_the_valence_band_top_eV": {"300 K": [-0.07, -0.01, 0.06, 0.22], "600 K": [-0.17, -0.11, 0.02, 0.2], "900 K": [-0.24, -0.2, -0.05, 0.17]}, "conductivity_mass_in_electron_masses": {"300 K": [0.78, 0.79, 0.83, 0.9], "600 K": [0.86, 0.86, 0.87, 0.94], "900 K": [0.93, 0.93, 0.94, 1.0]}, "seebeck_mass_in_electron_masses": {"300 K": [1.2, 1.3, 1.5, 2.2], "600 K": [1.7, 1.7, 1.8, 2.2], "900 K": [2.0, 2.0, 2.0, 2.2]}, "highest_power_factor_over_relaxation_time_1e10_W_per_m_K2_s": {"300 K": 13, "600 K": 42, "900 K": 70}, "doping_at_that_power_factor_per_cm3": {"300 K": 8e+20, "600 K": 1e+21, "900 K": 1e+21}, "seebeck_coefficient_at_that_power_factor_microvolt_per_K": {"300 K": 73, "600 K": 118, "900 K": 158}, "with_a_coefficient_of_at_least_100_microvolt_per_K": {"highest_power_factor_over_relaxation_time_1e10_W_per_m_K2_s": {"300 K": 12}, "doping_at_that_power_factor_per_cm3": {"300 K": 4e+20}, "seebeck_coefficient_at_that_power_factor_microvolt_per_K": {"300 K": 102}}, "gap_of_these_bands_eV": 0.08}, "structure": {"cell": {"a": 5.708, "c": 11.356}, "sites": [["Cu", "4d", 0, 0.5, 0.25], ["In", "2a", 0, 0, 0], ["Ga", "2b", 0, 0, 0.5], ["Se", "8i", 0.2359, 0.2359, 0.3658]], "relaxed_in": "r²SCAN", "starting_structure": "a calculated one from the Alexandria database"}, "ground_state": {"method": "r²SCAN", "program": "dft", "energy_above_hull_meV_per_atom": 5, "magnetic_order": "none"}, "notes_on_the_results": {"notes": ["The undoped crystal's own electrons and holes change the coefficient by 10 μV/K or more up to 10¹⁹ per cm³ at 300 K, up to 10¹⁹ at 600 K and up to 10²⁰ at 900 K, and the second set's often at heavier doping and lower temperature too. Those values, of which some even have their sign reversed, hang on the gap, and on giving electrons and holes the same relaxation time. r²SCAN usually makes a gap too narrow. HSE06 gives these bands a gap of 0.78 eV.", "The bands have a gap of 0.08 eV, against a gap of 0.11 eV without spin–orbit coupling. A narrow gap or an overlap can change much with the method, and these results with it.", "Within 0.3 eV of their top, the valence bands have maxima at Γ (one valley), at Γ (one valley, 0.04 eV lower) and at Γ (one valley, 0.17 eV lower).", "The highest power factor is sought among the dopings of 10¹⁷ to 10²¹ per cm³ that give the coefficient the carriers' own sign, and leave the Fermi level within 0.5 eV of the gap. At 600 and 900 K it is still rising at one of those limits. At 300 K its coefficient is under 100 μV/K in size, so the carriers' own conduction of heat would leave a poor thermoelectric."]}, "run_times": {"this_property": ["r²SCAN+SOC single point with band energies, 4 runs (8 atoms, 5×5×5 k-mesh): from 12 s (bands at 12 k-points) to 27 s (bands at 76 k-points) on 16 vCPUs (AMD EPYC), summing to 75 s.", "BoltzTraP2, band interpolation and Boltzmann transport (8 atoms, 12 bands, 140 irreducible k-points): 9 s on 4 vCPUs (AMD EPYC).", "BoltzTraP2, band interpolation and search for valleys (8 atoms, 12 bands, 140 irreducible k-points): 8 s on 4 vCPUs (AMD EPYC).", "Together these used 21 vCPU-minutes."]}}